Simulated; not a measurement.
{"material": "amorphous LaNbO₄ on Si", "family": "amorphous insulators on silicon, germanium and other cubic channels", "design": {"channel": "Si", "host": "Nb", "guest": "La", "share": 0.5, "nitrogen": 0}, "what": "one periodic stack of amorphous LaNbO₄ and Si(001), with two interfaces", "formula": "La18Nb18O88Si88", "method": "A stack is periodic, with two abrupt interfaces on Si(001), and has no native oxide, interlayer, hydrogen or fixed charge. The insulator has just enough extra anions to take the electrons of the faces' cut bonds. The insulator was melted and quenched between the faces by the learned potential PET-MAD, with every mass set to 25 u, under restraints that keep the channel whole, its back bonds free of anions, the anions apart and the film unpolarised. Then r²SCAN relaxed it for up to about eight steps at one k-point, with the channel's inner planes held, and lined up the two sides by the potentials at their atoms. The insulator's edges are medians over 6 cells of the glass alone, which PET-MAD quenched and r²SCAN relaxed. They are from PBE0 with 1/ε∞ of exact exchange, in one snapshot of PET-MAD's zero-point and 300 K vibrations. The channel's edges are HSE06's at r²SCAN's lattice, with the valence edge raised as spin–orbit coupling raises r²SCAN's. The code is our DFT code, but for the channel's lattice and spin–orbit shift and the glass's ε∞, which are VASP's.", "check_against_measurements": {"summary": "This method failed its check, against internal photoemission from one group on 12 channels and photoemission from seven groups on silicon. Between channels, a change in the insulator's conduction edge over the channel's valence edge was 0.68 eV off (root mean square), where 0.5 was allowed and predicting no change gives 0.70. A change of insulator was 0.69 eV off for electrons, against 0.64, and 0.87 for holes, against 0.92. Without silica, both were about twice as far off as predicting no change. Against internal photoemission, the conduction edges of insulators other than silica lay 0.5 eV too low on silicon, on average, and 0.5 eV too high on germanium. Barriers for holes were 0.7 eV too high on average, and Al₂O₃'s and HfO₂'s on silicon 0.9 to 2.3 eV too high. Nine of the alloy channels weren't compared, SiGe among them. The channel's gap, which the barrier for electrons subtracts, is unchecked, as are the density, the permittivity and the bonds.", "properties": {}}, "caveats": ["The potential feels no long-range field, and it sets where the ions near the interface end up, and so the interface's dipole. Melting eight pairs again in r²SCAN moved their mean barriers by up to 0.7 eV, and the standard errors leave that out.", "A stack has a gap if r²SCAN gives it over 0.3 eV at its one k-point. The others are averaged in, and the mean is unsound if they are the majority.", "By our own rule, a cell is partly crystallised if its cations' strongest Bragg peak is over half a perfect crystal's. Glassy ones have 0.15 to 0.4 of it, and some lie between.", "The hybrid's gaps of these glasses can miss those of real films by about 2 eV either way. Silica's is 9.9 eV against a measured 8.9 (Afanas'ev and Stesmans, 2000)."], "against_photoemission": "This very pair wasn't compared. In the check's AlLaO₃ on Si, the insulator's conduction edge over the channel's valence edge is within 0.1 eV of one group's measured value, and the barrier for holes is 0.36 eV above what follows from that group's gap of the insulator. In the check's LaLuO₃ on Si, the insulator's conduction edge over the channel's valence edge is 0.12 eV below one group's measured value, and the barrier for holes is 0.21 eV above what follows from that group's gap of the insulator. In the check's LaScO₃ on Si, the insulator's conduction edge over the channel's valence edge is 0.18 eV below one group's measured value, and the barrier for holes is within 0.1 eV of what follows from that group's gap of the insulator. This design may miss by another amount.", "this_stack": {"electron_barrier_ev": 1.067, "hole_barrier_ev": 3.176, "r2scan_gap_at_one_k_point_ev": 0.484}, "mean_of_all_stacks": {"electron_barrier_ev": 1.068, "hole_barrier_ev": 3.179, "percent_with_a_gap": 100.0}, "partly_crystallised": false, "strongest_bragg_peak_of_the_cations": 0.245, "mean_atom_of_the_channel_faces": {"bonds_to_insulator_anions": 2.0, "bonds_to_insulator_cations": 0.062, "bonds_along_the_face": 0.0, "share_with_under_four_bonds": 0.062}, "largest_force_left_ev_angstrom": 0.044, "quench_ps": 14.7, "structure_from_learned_potential": {"lattice_angstrom": [[10.88, 0.0, 0.0], [0.0, 10.88, 0.0], [0.0, 0.0, 33.052]], "sites_fractional": [["Si", 0.0247, 0.0335, 0.4015], ["Si", 0.2283, 0.2322, 0.4146], ["Si", 0.0287, 0.5241, 0.4135], ["Si", 0.2319, 0.7349, 0.4069], ["Si", 0.5308, 0.0078, 0.4177], ["Si", 0.7277, 0.2285, 0.413], ["Si", 0.5114, 0.5256, 0.4092], ["Si", 0.7217, 0.7282, 0.4168], ["Si", 0.1288, 0.3773, 0.3717], ["Si", 0.3782, 0.1191, 0.377], ["Si", 0.1241, 0.8769, 0.368], ["Si", 0.3771, 0.6317, 0.3669], ["Si", 0.6234, 0.3758, 0.3724], ["Si", 0.8674, 0.1311, 0.3684], ["Si", 0.6279, 0.872, 0.3717], ["Si", 0.8722, 0.6244, 0.3754], ["Si", 0.0026, 0.2547, 0.3294], ["Si", 0.2559, 0.0044, 0.3302], ["Si", 0.9927, 0.7479, 0.3303], ["Si", 0.2517, 0.4995, 0.3288], ["Si", 0.4964, 0.2484, 0.3318], ["Si", 0.7495, 0.996, 0.329], ["Si", 0.5031, 0.7562, 0.3281], ["Si", 0.7519, 0.4993, 0.3311], ["Si", 0.125, 0.125, 0.288], ["Si", 0.375, 0.375, 0.288], ["Si", 0.125, 0.625, 0.288], ["Si", 0.375, 0.875, 0.288], ["Si", 0.625, 0.125, 0.288], ["Si", 0.875, 0.375, 0.288], ["Si", 0.625, 0.625, 0.288], ["Si", 0.875, 0.875, 0.288], ["Si", 0.0, 0.0, 0.2469], ["Si", 0.25, 0.25, 0.2469], ["Si", 0.0, 0.5, 0.2469], ["Si", 0.25, 0.75, 0.2469], ["Si", 0.5, 0.0, 0.2469], ["Si", 0.75, 0.25, 0.2469], ["Si", 0.5, 0.5, 0.2469], ["Si", 0.75, 0.75, 0.2469], ["Si", 0.125, 0.375, 0.2057], ["Si", 0.375, 0.125, 0.2057], ["Si", 0.125, 0.875, 0.2057], ["Si", 0.375, 0.625, 0.2057], ["Si", 0.625, 0.375, 0.2057], ["Si", 0.875, 0.125, 0.2057], ["Si", 0.625, 0.875, 0.2057], ["Si", 0.875, 0.625, 0.2057], ["Si", 0.0, 0.25, 0.1646], ["Si", 0.25, 0.0, 0.1646], ["Si", 0.0, 0.75, 0.1646], ["Si", 0.25, 0.5, 0.1646], ["Si", 0.5, 0.25, 0.1646], ["Si", 0.75, 0.0, 0.1646], ["Si", 0.5, 0.75, 0.1646], ["Si", 0.75, 0.5, 0.1646], ["Si", 0.125, 0.125, 0.1234], ["Si", 0.375, 0.375, 0.1234], ["Si", 0.125, 0.625, 0.1234], ["Si", 0.375, 0.875, 0.1234], ["Si", 0.625, 0.125, 0.1234], ["Si", 0.875, 0.375, 0.1234], ["Si", 0.625, 0.625, 0.1234], ["Si", 0.875, 0.875, 0.1234], ["Si", 0.9974, 0.0041, 0.0809], ["Si", 0.2445, 0.2562, 0.0813], ["Si", 0.9955, 0.504, 0.0823], ["Si", 0.2596, 0.7417, 0.0807], ["Si", 0.4983, 0.0022, 0.0818], ["Si", 0.7535, 0.2463, 0.0843], ["Si", 0.4952, 0.5004, 0.0808], ["Si", 0.7415, 0.7603, 0.0827], ["Si", 0.1087, 0.3723, 0.0391], ["Si", 0.3748, 0.135, 0.0419], ["Si", 0.1295, 0.8713, 0.0445], ["Si", 0.3783, 0.6161, 0.0317], ["Si", 0.6282, 0.3703, 0.0456], ["Si", 0.8708, 0.1328, 0.0384], ["Si", 0.6158, 0.8763, 0.0398], ["Si", 0.8669, 0.6355, 0.0435], ["Si", 0.9572, 0.2865, 0.9937], ["Si", 0.2558, 0.9952, 0.0055], ["Si", 0.0075, 0.7465, 0.0038], ["Si", 0.2064, 0.5108, 0.9958], ["Si", 0.5239, 0.2399, 0.0014], ["Si", 0.7215, 0.0245, 0.0013], ["Si", 0.5161, 0.6453, 0.9747], ["Si", 0.7535, 0.4925, 0.0062], ["Nb", 0.5612, 0.6676, 0.8334], ["O", 0.7454, 0.3114, 0.7668], ["O", 0.1788, 0.412, 0.6393], ["O", 0.2697, 0.5599, 0.5082], ["La", 0.654, 0.5137, 0.7365], ["La", 0.43, 0.2131, 0.7303], ["O", 0.6411, 0.0252, 0.8313], ["O", 0.8658, 0.6123, 0.913], ["O", 0.6123, 0.625, 0.4274], ["O", 0.7723, 0.4357, 0.531], ["Nb", 0.5412, 0.431, 0.9165], ["O", 0.4762, 0.2542, 0.6632], ["O", 0.0984, 0.6271, 0.9875], ["O", 0.1733, 0.1013, 0.6032], ["O", 0.2246, 0.9788, 0.8916], ["O", 0.0008, 0.301, 0.734], ["O", 0.1152, 0.1306, 0.4252], ["O", 0.5898, 0.9225, 0.6541], ["O", 0.2414, 0.4064, 0.8601], ["O", 0.0996, 0.8164, 0.6252], ["O", 0.393, 0.9952, 0.748], ["O", 0.6528, 0.5614, 0.9752], ["O", 0.7963, 0.2683, 0.4534], ["O", 0.2709, 0.2738, 0.7931], ["La", 0.7412, 0.7833, 0.9243], ["O", 0.7492, 0.2495, 0.8473], ["O", 0.5114, 0.9419, 0.4606], ["Nb", 0.116, 0.3285, 0.6846], ["Nb", 0.15, 0.3284, 0.899], ["Nb", 0.0298, 0.594, 0.9287], ["La", 0.0443, 0.1886, 0.7993], ["O", 0.4628, 0.4051, 0.7635], ["O", 0.1337, 0.4821, 0.7147], ["La", 0.2404, 0.659, 0.8394], ["O", 0.6969, 0.3553, 0.9171], ["La", 0.6765, 0.136, 0.9025], ["O", 0.5994, 0.6407, 0.5535], ["La", 0.4405, 0.9506, 0.8343], ["O", 0.9815, 0.7042, 0.6821], ["O", 0.7273, 0.3598, 0.6873], ["O", 0.7641, 0.851, 0.7728], ["O", 0.4395, 0.5553, 0.9437], ["O", 0.2359, 0.2196, 0.6949], ["Nb", 0.0123, 0.4833, 0.7615], ["Nb", 0.0081, 0.1388, 0.6055], ["O", 0.4881, 0.3111, 0.9598], ["O", 0.6983, 0.1702, 0.635], ["O", 0.9674, 0.2127, 0.5587], ["O", 0.6721, 0.5553, 0.808], ["La", 0.6024, 0.8832, 0.7289], ["O", 0.9805, 0.3965, 0.8093], ["O", 0.1322, 0.632, 0.4216], ["O", 0.8648, 0.4083, 0.9849], ["O", 0.8471, 0.082, 0.7939], ["O", 0.2542, 0.8548, 0.8049], ["La", 0.6169, 0.8351, 0.5099], ["La", 0.3339, 0.2645, 0.6051], ["O", 0.923, 0.9976, 0.6129], ["La", 0.2768, 0.894, 0.5924], ["O", 0.9609, 0.8571, 0.8196], ["O", 0.8751, 0.5678, 0.7475], ["O", 0.8007, 0.7639, 0.6209], ["La", 0.9247, 0.3323, 0.4997], ["Nb", 0.6284, 0.473, 0.5552], ["O", 0.4733, 0.053, 0.8997], ["O", 0.5087, 0.2152, 0.8066], ["O", 0.4281, 0.7602, 0.8627], ["La", 0.5938, 0.692, 0.6335], ["O", 0.6995, 0.7856, 0.8525], ["Nb", 0.5993, 0.0403, 0.614], ["O", 0.6207, 0.1311, 0.9849], ["La", 0.8159, 0.1739, 0.7028], ["La", 0.1882, 0.6506, 0.6622], ["O", 0.783, 0.9886, 0.9576], ["Nb", 0.6065, 0.366, 0.6457], ["Nb", 0.2389, 0.9182, 0.7534], ["O", 0.6903, 0.4929, 0.6113], ["O", 0.4174, 0.5451, 0.8249], ["O", 0.6161, 0.5671, 0.8859], ["O", 0.1194, 0.6902, 0.8969], ["O", 0.1635, 0.0526, 0.9711], ["O", 0.5263, 0.4961, 0.67], ["O", 0.1589, 0.8019, 0.535], ["O", 0.5333, 0.3437, 0.5895], ["O", 0.2893, 0.3208, 0.5393], ["O", 0.1772, 0.4645, 0.9481], ["Nb", 0.8055, 0.9166, 0.8255], ["O", 0.0977, 0.616, 0.7837], ["O", 0.2014, 0.7946, 0.7184], ["Nb", 0.6891, 0.1824, 0.7971], ["O", 0.878, 0.9286, 0.6929], ["O", 0.2672, 0.2898, 0.4582], ["O", 0.9653, 0.7896, 0.9584], ["O", 0.7557, 0.7893, 0.4595], ["O", 0.3584, 0.7421, 0.631], ["O", 0.1047, 0.0201, 0.7553], ["Nb", 0.3224, 0.055, 0.9274], ["Nb", 0.3485, 0.4066, 0.4951], ["O", 0.2704, 0.2227, 0.9242], ["O", 0.9965, 0.4702, 0.4571], ["O", 0.2804, 0.7922, 0.4501], ["O", 0.6282, 0.1217, 0.4239], ["O", 0.8351, 0.9846, 0.8816], ["O", 0.6448, 0.6994, 0.7019], ["O", 0.6541, 0.9621, 0.5685], ["O", 0.0118, 0.4474, 0.8954], ["O", 0.4768, 0.3481, 0.8726], ["O", 0.404, 0.8008, 0.5323], ["La", 0.952, 0.7899, 0.7471], ["O", 0.638, 0.1058, 0.7409], ["Nb", 0.2753, 0.7344, 0.5045], ["Nb", 0.4009, 0.3628, 0.8156], ["Nb", 0.9291, 0.8331, 0.6463], ["O", 0.4224, 0.4739, 0.4438], ["O", 0.9849, 0.2366, 0.6546], ["O", 0.5098, 0.4166, 0.5143], ["O", 0.5253, 0.7763, 0.7903], ["La", 0.8049, 0.4568, 0.8603], ["O", 0.5577, 0.7711, 0.9542], ["La", 0.0081, 0.026, 0.9236], ["O", 0.9969, 0.2343, 0.9496], ["O", 0.4331, 0.0658, 0.6009], ["O", 0.072, 0.1997, 0.8716], ["O", 0.3615, 0.9473, 0.9725]]}, "structure_after_r2scan": {"lattice_angstrom": [[10.88, 0.0, 0.0], [0.0, 10.88, 0.0], [0.0, 0.0, 33.052]], "sites_fractional": [["Si", 0.0298, 0.0384, 0.3962], ["Si", 0.2309, 0.2315, 0.4133], ["Si", 0.0296, 0.5217, 0.4129], ["Si", 0.2322, 0.7329, 0.4063], ["Si", 0.5313, 0.0075, 0.4173], ["Si", 0.7274, 0.2284, 0.4128], ["Si", 0.5094, 0.5239, 0.4091], ["Si", 0.721, 0.7255, 0.4159], ["Si", 0.1301, 0.3769, 0.3714], ["Si", 0.3794, 0.1175, 0.3768], ["Si", 0.1251, 0.873, 0.3668], ["Si", 0.377, 0.6303, 0.3665], ["Si", 0.623, 0.3755, 0.3727], ["Si", 0.8634, 0.131, 0.3674], ["Si", 0.6276, 0.8711, 0.3719], ["Si", 0.8721, 0.6217, 0.3757], ["Si", 0.0036, 0.2545, 0.3291], ["Si", 0.2565, 0.0053, 0.3297], ["Si", 0.9909, 0.7454, 0.3299], ["Si", 0.2515, 0.4992, 0.3283], ["Si", 0.4972, 0.2479, 0.3316], ["Si", 0.7477, 0.9938, 0.3284], ["Si", 0.5029, 0.7559, 0.328], ["Si", 0.7511, 0.4986, 0.331], ["Si", 0.125, 0.125, 0.288], ["Si", 0.375, 0.375, 0.288], ["Si", 0.125, 0.625, 0.288], ["Si", 0.375, 0.875, 0.288], ["Si", 0.625, 0.125, 0.288], ["Si", 0.875, 0.375, 0.288], ["Si", 0.625, 0.625, 0.288], ["Si", 0.875, 0.875, 0.288], ["Si", 0.0, 0.0, 0.2469], ["Si", 0.25, 0.25, 0.2469], ["Si", 0.0, 0.5, 0.2469], ["Si", 0.25, 0.75, 0.2469], ["Si", 0.5, 0.0, 0.2469], ["Si", 0.75, 0.25, 0.2469], ["Si", 0.5, 0.5, 0.2469], ["Si", 0.75, 0.75, 0.2469], ["Si", 0.125, 0.375, 0.2057], ["Si", 0.375, 0.125, 0.2057], ["Si", 0.125, 0.875, 0.2057], ["Si", 0.375, 0.625, 0.2057], ["Si", 0.625, 0.375, 0.2057], ["Si", 0.875, 0.125, 0.2057], ["Si", 0.625, 0.875, 0.2057], ["Si", 0.875, 0.625, 0.2057], ["Si", 0.0, 0.25, 0.1646], ["Si", 0.25, 0.0, 0.1646], ["Si", 0.0, 0.75, 0.1646], ["Si", 0.25, 0.5, 0.1646], ["Si", 0.5, 0.25, 0.1646], ["Si", 0.75, 0.0, 0.1646], ["Si", 0.5, 0.75, 0.1646], ["Si", 0.75, 0.5, 0.1646], ["Si", 0.125, 0.125, 0.1234], ["Si", 0.375, 0.375, 0.1234], ["Si", 0.125, 0.625, 0.1234], ["Si", 0.375, 0.875, 0.1234], ["Si", 0.625, 0.125, 0.1234], ["Si", 0.875, 0.375, 0.1234], ["Si", 0.625, 0.625, 0.1234], ["Si", 0.875, 0.875, 0.1234], ["Si", 0.999, 0.0035, 0.0813], ["Si", 0.246, 0.2535, 0.0817], ["Si", 0.9984, 0.5014, 0.0826], ["Si", 0.2607, 0.7405, 0.0805], ["Si", 0.5039, 0.9971, 0.0816], ["Si", 0.7535, 0.2462, 0.0841], ["Si", 0.4954, 0.4999, 0.0806], ["Si", 0.7411, 0.7614, 0.0829], ["Si", 0.1099, 0.3678, 0.0392], ["Si", 0.3754, 0.1292, 0.0428], ["Si", 0.1293, 0.8696, 0.0445], ["Si", 0.3787, 0.6144, 0.0312], ["Si", 0.6258, 0.3681, 0.0449], ["Si", 0.8709, 0.1286, 0.0386], ["Si", 0.6077, 0.8606, 0.0376], ["Si", 0.868, 0.6329, 0.0452], ["Si", 0.9577, 0.2831, 0.9948], ["Si", 0.2577, 0.9907, 0.0055], ["Si", 0.009, 0.7407, 0.0047], ["Si", 0.2065, 0.5052, 0.9959], ["Si", 0.5243, 0.23, 0.0017], ["Si", 0.722, 0.0143, 0.0036], ["Si", 0.5156, 0.6384, 0.9745], ["Si", 0.7557, 0.4913, 0.0071], ["Nb", 0.5616, 0.6471, 0.8339], ["O", 0.7457, 0.292, 0.7658], ["O", 0.1833, 0.3938, 0.6406], ["O", 0.269, 0.5573, 0.5069], ["La", 0.6544, 0.4971, 0.7367], ["La", 0.4342, 0.1926, 0.7299], ["O", 0.6413, 0.0045, 0.8289], ["O", 0.8662, 0.6047, 0.9132], ["O", 0.6104, 0.624, 0.4269], ["O", 0.7684, 0.4306, 0.5309], ["Nb", 0.5389, 0.4144, 0.9161], ["O", 0.4752, 0.237, 0.6621], ["O", 0.0995, 0.6218, 0.988], ["O", 0.1677, 0.0884, 0.6004], ["O", 0.2264, 0.9718, 0.8907], ["O", 0.0018, 0.2809, 0.7347], ["O", 0.1154, 0.1298, 0.4228], ["O", 0.5837, 0.9082, 0.6557], ["O", 0.2376, 0.3929, 0.8594], ["O", 0.099, 0.7999, 0.6256], ["O", 0.3966, 0.9778, 0.7501], ["O", 0.6604, 0.5693, 0.9765], ["O", 0.8017, 0.2627, 0.4527], ["O", 0.2718, 0.2525, 0.7933], ["La", 0.7389, 0.7724, 0.9274], ["O", 0.7433, 0.2358, 0.8478], ["O", 0.5134, 0.9414, 0.4604], ["Nb", 0.1174, 0.31, 0.6855], ["Nb", 0.1467, 0.3174, 0.8992], ["Nb", 0.03, 0.5882, 0.9289], ["La", 0.0464, 0.169, 0.7994], ["O", 0.4646, 0.3839, 0.7624], ["O", 0.1321, 0.4641, 0.7155], ["La", 0.241, 0.636, 0.84], ["O", 0.6961, 0.3421, 0.9184], ["La", 0.673, 0.1242, 0.905], ["O", 0.5922, 0.6304, 0.5539], ["La", 0.4411, 0.9301, 0.8361], ["O", 0.9867, 0.6923, 0.6843], ["O", 0.725, 0.346, 0.6866], ["O", 0.769, 0.8331, 0.7741], ["O", 0.444, 0.5356, 0.9461], ["O", 0.236, 0.1998, 0.6957], ["Nb", 0.0111, 0.465, 0.7623], ["Nb", 0.0022, 0.1248, 0.6046], ["O", 0.4877, 0.2901, 0.9583], ["O", 0.6966, 0.1548, 0.6343], ["O", 0.9552, 0.2005, 0.5587], ["O", 0.674, 0.5347, 0.8089], ["La", 0.6058, 0.8677, 0.7307], ["O", 0.9771, 0.377, 0.8098], ["O", 0.1312, 0.632, 0.4212], ["O", 0.8648, 0.4046, 0.9856], ["O", 0.8498, 0.0666, 0.7953], ["O", 0.2572, 0.8329, 0.8058], ["La", 0.6155, 0.8276, 0.5091], ["La", 0.3306, 0.2498, 0.6041], ["O", 0.9221, 0.9812, 0.6137], ["La", 0.2731, 0.8788, 0.5921], ["O", 0.9609, 0.8399, 0.8219], ["O", 0.8754, 0.5518, 0.7481], ["O", 0.8012, 0.7463, 0.6243], ["La", 0.9251, 0.3303, 0.5002], ["Nb", 0.6238, 0.4637, 0.5554], ["O", 0.474, 0.041, 0.899], ["O", 0.511, 0.1969, 0.8059], ["O", 0.4278, 0.7365, 0.8627], ["La", 0.5887, 0.6782, 0.6343], ["O", 0.701, 0.7671, 0.8541], ["Nb", 0.5952, 0.0247, 0.6151], ["O", 0.6223, 0.1217, 0.9866], ["La", 0.8147, 0.1588, 0.7025], ["La", 0.1902, 0.6328, 0.6624], ["O", 0.7829, 0.9813, 0.9587], ["Nb", 0.6027, 0.3527, 0.6453], ["Nb", 0.2447, 0.8959, 0.7543], ["O", 0.6869, 0.4805, 0.6114], ["O", 0.4201, 0.5255, 0.8233], ["O", 0.6144, 0.5493, 0.886], ["O", 0.1198, 0.6822, 0.8968], ["O", 0.1661, 0.0484, 0.9706], ["O", 0.5203, 0.4801, 0.6701], ["O", 0.155, 0.798, 0.5331], ["O", 0.5283, 0.3333, 0.589], ["O", 0.2817, 0.3209, 0.5394], ["O", 0.177, 0.4579, 0.9483], ["Nb", 0.8047, 0.8968, 0.8278], ["O", 0.0963, 0.597, 0.7851], ["O", 0.2146, 0.7702, 0.7195], ["Nb", 0.6929, 0.1645, 0.7977], ["O", 0.8783, 0.9151, 0.6943], ["O", 0.2689, 0.2825, 0.4577], ["O", 0.966, 0.7835, 0.9591], ["O", 0.7555, 0.7857, 0.4589], ["O", 0.3568, 0.7245, 0.6296], ["O", 0.1063, 0.9925, 0.7564], ["Nb", 0.3221, 0.0475, 0.9269], ["Nb", 0.3456, 0.4017, 0.4949], ["O", 0.2699, 0.2151, 0.9232], ["O", 0.9997, 0.4661, 0.4565], ["O", 0.2821, 0.7933, 0.4486], ["O", 0.6258, 0.1239, 0.4238], ["O", 0.8322, 0.973, 0.8825], ["O", 0.6379, 0.6827, 0.7027], ["O", 0.6498, 0.9429, 0.5703], ["O", 0.0133, 0.4418, 0.8952], ["O", 0.4758, 0.3303, 0.872], ["O", 0.4, 0.7949, 0.5311], ["La", 0.9567, 0.7748, 0.7493], ["O", 0.6404, 0.0886, 0.7395], ["Nb", 0.2716, 0.731, 0.5026], ["Nb", 0.4027, 0.342, 0.8147], ["Nb", 0.9297, 0.8191, 0.6481], ["O", 0.4207, 0.4721, 0.4438], ["O", 0.987, 0.2213, 0.6541], ["O", 0.5062, 0.4047, 0.5143], ["O", 0.53, 0.7563, 0.7911], ["La", 0.806, 0.4423, 0.8616], ["O", 0.5468, 0.7588, 0.949], ["La", 0.0031, 0.0187, 0.9261], ["O", 0.9969, 0.2311, 0.9502], ["O", 0.4293, 0.0507, 0.6007], ["O", 0.0671, 0.1884, 0.8723], ["O", 0.3625, 0.9417, 0.9725]]}, "definitions": "The barrier for holes is the channel's valence edge less the insulator's, and that for electrons is the insulator's conduction edge less the channel's. By our own rule, the glass's valence edge passes over one filled level for every 20 anions, which in oxides usually puts it 0.2 to 0.7 eV under the highest, and with nitrogen can put it further. Its conduction edge passes over up to as many empty levels that are spread over fewer than ten atoms.", "run_times": ["r²SCAN and HSE06 on the channel's crystal in our DFT code (8 atoms): 26 s on 16 vCPUs (Intel Xeon).", "melt, quench and vibrations of the glass with PET-MAD, 6 runs (96 atoms): 1,830 to 2,358 s each on 4 vCPUs (AMD EPYC).", "r²SCAN relaxation of the glass in our DFT code, 6 runs (96 atoms): 200 to 916 s each on 16 vCPUs (AMD EPYC).", "levels of the glass in our DFT code, once with HSE06 and twice with dielectric-dependent PBE0, 6 runs (96 atoms): 263 to 400 s each on 16 vCPUs (AMD EPYC, Intel Xeon).", "melt and quench of the insulator on the channel with PET-MAD, 10 runs (212 atoms): 579 to 1,297 s each on 16 vCPUs (AMD EPYC, Intel Xeon).", "r²SCAN relaxation of the stack in our DFT code, 10 runs (212 atoms): 162 to 468 s each on 16 vCPUs (AMD EPYC, Intel Xeon)."]}